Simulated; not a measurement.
{"compound": "Rh(acac)(C2H4)2", "formula": "C9H15O2Rh", "g_per_mol": 258.1, "ligands_with_charges_guessed_from_their_bond_lengths": {"acac": "CC(=O)C=C(C)[O-], bound by 2 O", "C2H4": "C=C, bound by 2 C"}, "crystal": "The start is a measured structure (Bühl et al., 2000, doi:10.1021/om000419y; COD 4077541). As it's used here, it's in Pnma and is made of molecules, with 4 C9H15O2Rh in a primitive cell.", "method": "Plane-wave PAW DFT in VASP 6.6.1, at 520 eV, without spin–orbit coupling. rev-vdW-DF2 relaxed the crystal, with its cell and in its starting symmetry unless a mode at Γ proved clearly unstable, and the free molecule. r²SCAN-D4, r²SCAN+rVV10 and, in all but the dearest crystals, PBE0-D4 are single points on those structures. The compound is taken to stay this crystal and to evaporate whole: melting, other crystal forms, the loss of a ligand and decomposition weren't calculated, so a value doesn't show that it can be sublimed. Each molecule is in a cube that keeps it over 9 Å from its images, with a dipole correction. The crystal's k-mesh is 2×2×2 for its energies, in a primitive cell of 7.6×8.9×14.2 Å, and repeats over at least 10.5 Å for its relaxation. PBE0's exact exchange is cut off at 7 Å in both phases. No larger or smaller molecule was tried in the vapour. Every method shares rev-vdW-DF2's harmonic vibrations. The crystal has no thermal expansion or disorder, which overstates the entropy of sublimation and the pressure. The gas is ideal, with one conformer and any mirror image. Above its melting point the real pressure is the liquid's, which is lower. The vibrations come from finite differences, of 0.015 Å in the gas and 0.015 Å in the crystal, in a cell of 216 atoms at one k-point, with Phonopy and no dipole–dipole correction. Imaginary modes count as real, and none as under 8 cm⁻¹. By our own approximation, each group that can turn has a weak further spring, so that its entropy tends to a free rotor's and doesn't grow without limit.", "known_errors": ["In a check against measurements, rev-vdW-DF2 met our marks for enthalpies and temperatures, but missed our mark for changes between like compounds. They're mostly halides, carbonyls, cyclopentadienyls and β-diketonates, with no amide or alkoxide. Some vibrations, single points and gases' shapes were redone after its first scores.", "On 69 measured crystals the enthalpy's mean error was 13% in rev-vdW-DF2, 13% in r²SCAN-D4, 19% in r²SCAN+rVV10 and 11% in PBE0-D4, with biases of +8%, +3%, +17% and +3%. Part of that is the measurements', as two of one compound differ by 13% on average, in the 39 that have several. In rev-vdW-DF2 the change between 92 like pairs was off by 14 kJ/mol (81% of its mean size), with the right sign in 40 of the 53 changes of 10 kJ/mol or more.", "On 29, the kelvins at which a measured pressure is reached were off by 8%, 12%, 8% and 12%, in that order of methods, and the pressures by a mean 1.0, 1.6, 1.0 and 1.7 powers of ten. For the 16 metal-organics, hypothetical packings included, log10 of the calculated pressure over the measured one averaged +1.2, +1.9, +0.1 and +2.4, and 9 M(acac)3's entropies of sublimation were 12 to 20% too high, which r²SCAN+rVV10's high enthalpies offset.", "Hypothetical packings were off by 24% in 25 enthalpies and 15% in 6 temperatures, in rev-vdW-DF2. The worst temperature, ZrBr4's, was off by -44%.", "A second DFT program, our DFT code, repeated 44 early crystals' static energies on the same structures. It differed by a mean 1.5% in r²SCAN+rVV10, but was always lower in rev-vdW-DF2: by 4 to 7% for compounds with carbon, and by up to 18% for halides.", "In small crystals, 680 eV (six tested) or finer grids (five) moved the static energies by 0.6% at most. Another 3 Å on the least vacuum and the mesh's least repeat (eleven) moved them by up to 0.3%, or 2% in SbI3. A larger cell for the vibrations moved six crystals' entropies by up to 1.6%, and their lowest optical modes by up to 7%, but in 39 whose first cell had forces of over 0.04 eV/Å it moved the entropy by up to 6%, and in 17 of those a low mode by 10 to 58%. ", "For a random 30 early molecules of over 35 atoms, a longer search of the gas's shapes, from another seed, gained at most 0.6 kJ/mol (0.3% of the static energy). "], "spin": {"net_unpaired_electrons": "0", "about": "No other spin of the crystal's own molecule was calculated."}, "sublimation": [{"change": "Rh(acac)(C2H4)2, crystal → Rh(acac)(C2H4)2, gas", "static_energy_kJ_per_mol": {"rev-vdW-DF2": 102.2, "r²SCAN-D4": 101.5, "r²SCAN+rVV10": 111.6, "PBE0-D4": 97.1, "range": "14.5 kJ/mol, 14% of their mean size"}, "enthalpy_at_298_K_kJ_per_mol": {"rev-vdW-DF2": 97.2, "r²SCAN-D4": 96.5, "r²SCAN+rVV10": 106.7, "PBE0-D4": 92.1, "range": "14.6 kJ/mol, 15% of their mean size"}, "entropy_at_298_K_and_1_bar_J_per_mol_K": 213, "zero_point_change_kJ_per_mol": -3.4}], "vapour_pressure_over_the_crystal": {"°C": [25, 50, 100, 150], "log10_Pa": {"r²SCAN-D4": [-0.8, 0.5, 2.6, 4.2], "r²SCAN+rVV10": [-1.1, 1.2, 2.9], "PBE0-D4": [0.0, 1.2, 3.2, 4.7]}, "K_at_which_it_is_133_Pa_(1_Torr)": {"rev-vdW-DF2": 363, "r²SCAN-D4": 360, "r²SCAN+rVV10": 399, "PBE0-D4": 344, "range": "55 K, 15% of their mean size"}}, "parts_of_the_first_static_energy_kJ_per_mol": {"parting_the_rigid_molecules_in_rev-vdW-DF2": 103.5, "their_relaxing_in_the_gas_in_rev-vdW-DF2": -1.4, "the_D4_term_of_r²SCAN-D4": 58.8, "the_D4_term_of_PBE0-D4": 102.0}, "in_rev-vdW-DF2": {"mean_bonds_Å": {"measured": {"Rh–O": 2.051, "Rh–C": 2.127}, "relaxed_crystal": {"Rh–O": 2.043, "Rh–C": 2.119}, "gas": {"Rh–O": 2.04, "Rh–C": 2.115}}, "crystal": {"density_g_per_cm3": 1.789, "short_contacts_between_molecules_Å": {"C···H": 2.74, "O···H": 2.5, "C···C": 3.67, "Rh···C": 3.72}, "lowest_optical_modes_at_Γ_cm-1": "27 29 31 35 39 47 56 58 59 60 66 66", "space_group": "Pnma", "hall_symbol": "-P 2ac 2n", "cell_Å_and_degrees": [7.589, 14.158, 8.92, 90.0, 90.0, 90.0], "fractional_sites": "Rh 0.2051 0.7500 0.5433; O 0.3650 0.8537 0.4607; C 0.5870 0.7500 0.3614; C 0.5136 0.8389 0.3937; C 0.6121 0.9269 0.3503; C 0.1056 0.6456 0.6909; C 0.0083 0.6440 0.5568; H 0.7134 0.7500 0.3029; H 0.7232 0.9116 0.2753; H 0.6611 0.9626 0.4521; H 0.5219 0.9771 0.2954; H 0.2128 0.5952 0.7095; H 0.0475 0.6757 0.7925; H 0.0382 0.5918 0.4699; H 0.8750 0.6735 0.5532"}, "gas": {"Rh(acac)(C2H4)2": {"search": "The learned potential OrbMol-v2 relaxed 24 shaken starts, with any groups turned, and no other isomer tried. DFT relaxed the shape that it has in the crystal's start, and the potential's lowest. They ended within 0.3 kJ/mol.", "ligand_atoms_at_bonding_distance": "Rh has 4 C and 2 O", "dipole_D": 2.07, "symmetry_within_0.3_Å": {"symmetry_number": 2}, "lowest_modes_cm-1": "44 67 69 74 81 134 151 164 193 213 222 252", "structure_Å": "Rh -0.601 -0.378 -0.128; O 0.593 -0.123 1.507; O 0.567 0.854 -1.260; C 2.163 1.362 0.460; C 1.649 0.613 1.532; C 1.627 1.449 -0.835; C 2.360 0.636 2.862; C 2.314 2.306 -1.868; C -2.106 -0.025 -1.572; C -1.328 -1.126 -1.968; C -1.301 -2.120 0.848; C -2.078 -1.019 1.244; H 3.070 1.933 0.653; H 3.254 1.272 2.849; H 2.647 -0.390 3.139; H 1.667 0.997 3.638; H 2.590 1.683 -2.732; H 1.611 3.070 -2.233; H 3.212 2.799 -1.474; H -3.114 -0.169 -1.177; H -1.910 0.965 -1.993; H -1.721 -2.142 -1.887; H -0.525 -0.996 -2.699; H -0.485 -2.473 1.484; H -1.702 -2.863 0.153; H -1.869 -0.512 2.190; H -3.095 -0.890 0.863"}}}, "run_times": ["r²SCAN single point on a molecule, to choose its spin, in VASP (27 atoms): 60 s on 16 vCPUs (AMD EPYC).", "rev-vdW-DF2 relaxation of a crystal and its cell in VASP (108 atoms): 1,080 s on 16 vCPUs (AMD EPYC).", "rev-vdW-DF2 force constants of a crystal by finite differences in VASP, 2 runs (216 atoms): 2,235 to 2,769 s each on 32 vCPUs (AMD EPYC, Intel Xeon).", "phonons and free energies from the force constants, in Phonopy (108 atoms): 4 s on 4 vCPUs (AMD EPYC).", "single points on a crystal, up to r²SCAN+rVV10, in VASP (108 atoms): 289 s on 16 vCPUs (AMD EPYC).", "single points on a crystal, up to PBE0, in VASP (108 atoms): 2,551 s on 16 vCPUs (AMD EPYC).", "rev-vdW-DF2 single point on a molecule in its crystal's shape, in VASP (27 atoms): 156 s on 16 vCPUs (AMD EPYC).", "a search of a molecule's shapes, with the learned potential OrbMol-v2 (27 atoms): 57 s on 8 vCPUs (AMD EPYC).", "rev-vdW-DF2 relaxation of a molecule in VASP, 2 runs (27 atoms): 1,024 to 1,129 s each on 16 vCPUs (Intel Xeon).", "rev-vdW-DF2 force constants of a molecule by finite differences in VASP, 2 runs (27 atoms): 1,131 to 1,506 s each on 16 vCPUs (AMD EPYC).", "single points on a molecule, up to r²SCAN+rVV10, in VASP (27 atoms): 407 s on 16 vCPUs (AMD EPYC).", "single points on a molecule, up to PBE0, in VASP (27 atoms): 441 s on 16 vCPUs (AMD EPYC)."]}